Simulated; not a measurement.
{"series": "Core levels of the products of the adsorption of HCOOH on wurtzite ZnO(10-10)", "what_changes": "how the surface is ended", "about": "These values are gathered from the members' own records, and the series may have further members that aren't given here. A pair of members is compared in the methods that have both. The methods disagree on it if two put it in opposite orders, each by more than any stated margin, and it's otherwise too close to tell if one is within that margin. Signs are counted likewise. A percentage is null where the mean size is within the margin. Agreement between methods doesn't show that they're right.", "quantities": [{"quantity": "O 1s binding energy from the clean face's vacuum level, in eV", "methods_and_checks": ["Plane-wave PAW DFT in VASP 6.6.1, as the difference of total energies with and without a core hole, corrected on a surface for the hole's periodic images. Each functional takes the same structure, which r²SCAN+rVV10 in our DFT code relaxed, mostly from a learned potential's proposal. Each element's binding energies are tied to one measured line, so the functionals' agreement on their size shows little, and it's their changes between members that test them. The runs have a frozen core, and on our test molecules r²SCAN's 2p shifts of Al, Si, P and S were on average 6 to 7% larger than all-electron PySCF's, by up to 0.6 eV, and some metals' were off by as large a share or more. A small shift whose initial- and final-state parts nearly cancel can be off by a larger one. A member with unlike atoms of an element gives the sort that its note names. Unless the quantity names an element, that atom can be of another element from one member to the next, as the one that binds comes first. Outside metals each face has its own zero, its vacuum level, so a change of binding energy between faces includes that of their potentials, and spectra wouldn't show it as it stands. Members can differ in their site and coverage, and their own records have the known errors."], "members": [{"member": "bare wurtzite ZnO(10-10)", "note": "1s of O in CHO2, bonded to C, and to Zn of the surface", "r²SCAN": 537.33, "HSE06": 537.27, "PBEsol": 537.37}, {"member": "fluorinated wurtzite ZnO(10-10), with 11.9 F per nm²", "note": "1s of O in CHO2, bonded to C, and to 2 Zn of the surface; its sort is unchecked against measurements", "r²SCAN": 538.85, "HSE06": 538.9, "PBEsol": 538.77}, {"member": "hydroxylated wurtzite ZnO(10-10), with 3.0 terminal OH, 3.0 bridging OH and 3.0 H₂O per nm²", "note": "1s of O in CHO2, bonded to C, and to Zn of the surface", "r²SCAN": 536.54, "HSE06": 536.53, "PBEsol": 536.54}], "agreement": {"margin": 0.1, "all methods": {"on_each_member's_sign": {"agree": 3, "disagree": 0}, "on_each_pair's_order": {"agree": 3, "disagree": 0}}, "HSE06 against r²SCAN": {"on_each_member's_sign": {"agree": 3, "disagree": 0}, "on_each_pair's_order": {"agree": 3, "disagree": 0}, "mean_difference": -0.00667, "mean_absolute_difference_as_percent_of_the_mean_size": 0.0, "mean_absolute_difference_in_changes_between_members_as_percent_of_their_mean_size": 4.8}, "PBEsol against r²SCAN": {"on_each_member's_sign": {"agree": 3, "disagree": 0}, "on_each_pair's_order": {"agree": 3, "disagree": 0}, "mean_difference": -0.0133, "mean_absolute_difference_as_percent_of_the_mean_size": 0.0, "mean_absolute_difference_in_changes_between_members_as_percent_of_their_mean_size": 5.2}}}, {"quantity": "shift from free HCOOH's O bonded to C, in eV", "methods_and_checks": ["Plane-wave PAW DFT in VASP 6.6.1, as the difference of total energies with and without a core hole, corrected on a surface for the hole's periodic images. Each functional takes the same structure, which r²SCAN+rVV10 in our DFT code relaxed, mostly from a learned potential's proposal. Each element's binding energies are tied to one measured line, so the functionals' agreement on their size shows little, and it's their changes between members that test them. The runs have a frozen core, and on our test molecules r²SCAN's 2p shifts of Al, Si, P and S were on average 6 to 7% larger than all-electron PySCF's, by up to 0.6 eV, and some metals' were off by as large a share or more. A small shift whose initial- and final-state parts nearly cancel can be off by a larger one. A member with unlike atoms of an element gives the sort that its note names. Unless the quantity names an element, that atom can be of another element from one member to the next, as the one that binds comes first. Outside metals each face has its own zero, its vacuum level, so a change of binding energy between faces includes that of their potentials, and spectra wouldn't show it as it stands. Members can differ in their site and coverage, and their own records have the known errors."], "members": [{"member": "bare wurtzite ZnO(10-10)", "note": "1s of O in CHO2, bonded to C, and to Zn of the surface; counted from free HCOOH's O bonded to C", "r²SCAN": -1.55, "HSE06": -1.6, "PBEsol": -1.59}, {"member": "fluorinated wurtzite ZnO(10-10), with 11.9 F per nm²", "note": "1s of O in CHO2, bonded to C, and to 2 Zn of the surface; counted from free HCOOH's O bonded to C; its sort is unchecked against measurements", "r²SCAN": -0.03, "HSE06": 0.03, "PBEsol": -0.19}, {"member": "hydroxylated wurtzite ZnO(10-10), with 3.0 terminal OH, 3.0 bridging OH and 3.0 H₂O per nm²", "note": "1s of O in CHO2, bonded to C, and to Zn of the surface; counted from free HCOOH's O bonded to C", "r²SCAN": -2.34, "HSE06": -2.34, "PBEsol": -2.42}], "agreement": {"margin": 0.1, "all methods": {"on_each_member's_sign": {"agree": 2, "disagree": 0, "too_close_to_tell": 1}, "on_each_pair's_order": {"agree": 3, "disagree": 0}}, "HSE06 against r²SCAN": {"on_each_member's_sign": {"agree": 2, "disagree": 0, "too_close_to_tell": 1}, "on_each_pair's_order": {"agree": 3, "disagree": 0}, "mean_difference": 0.00333, "mean_absolute_difference_as_percent_of_the_mean_size": 2.8, "mean_absolute_difference_in_changes_between_members_as_percent_of_their_mean_size": 4.8}, "PBEsol against r²SCAN": {"on_each_member's_sign": {"agree": 2, "disagree": 0, "too_close_to_tell": 1}, "on_each_pair's_order": {"agree": 3, "disagree": 0}, "mean_difference": -0.0933, "mean_absolute_difference_as_percent_of_the_mean_size": 7.1, "mean_absolute_difference_in_changes_between_members_as_percent_of_their_mean_size": 5.2}}}, {"quantity": "C 1s binding energy from the clean face's vacuum level, in eV", "methods_and_checks": ["Plane-wave PAW DFT in VASP 6.6.1, as the difference of total energies with and without a core hole, corrected on a surface for the hole's periodic images. Each functional takes the same structure, which r²SCAN+rVV10 in our DFT code relaxed, mostly from a learned potential's proposal. Each element's binding energies are tied to one measured line, so the functionals' agreement on their size shows little, and it's their changes between members that test them. The runs have a frozen core, and on our test molecules r²SCAN's 2p shifts of Al, Si, P and S were on average 6 to 7% larger than all-electron PySCF's, by up to 0.6 eV, and some metals' were off by as large a share or more. A small shift whose initial- and final-state parts nearly cancel can be off by a larger one. A member with unlike atoms of an element gives the sort that its note names. Unless the quantity names an element, that atom can be of another element from one member to the next, as the one that binds comes first. Outside metals each face has its own zero, its vacuum level, so a change of binding energy between faces includes that of their potentials, and spectra wouldn't show it as it stands. Members can differ in their site and coverage, and their own records have the known errors."], "members": [{"member": "bare wurtzite ZnO(10-10)", "note": "1s of C in CHO2, bonded to H and 2 O; its own record has a doubt. Its energy was slow to settle, probably as electrons drifted into a level that the hole pulls down, so every functional's value may include some or all of that transfer.", "r²SCAN": 293.54, "HSE06": 293.95, "PBEsol": 293.39}, {"member": "fluorinated wurtzite ZnO(10-10), with 11.9 F per nm²", "note": "1s of C in CHO2, bonded to H and 2 O; its own record has a doubt; its sort is unchecked against measurements. Its energy was slow to settle, probably as electrons drifted into a level that the hole pulls down, so every functional's value may include some or all of that transfer.", "HSE06": 295.6, "PBEsol": 294.89}, {"member": "hydroxylated wurtzite ZnO(10-10), with 3.0 terminal OH, 3.0 bridging OH and 3.0 H₂O per nm²", "note": "1s of C in CHO2, bonded to H and 2 O; its own record has a doubt. Its energy was slow to settle, probably as electrons drifted into a level that the hole pulls down, so every functional's value may include some or all of that transfer.", "r²SCAN": 293.14, "HSE06": 293.52, "PBEsol": 292.91}]}, {"quantity": "shift from free HCOOH's C bonded to H and 2 O, in eV", "methods_and_checks": ["Plane-wave PAW DFT in VASP 6.6.1, as the difference of total energies with and without a core hole, corrected on a surface for the hole's periodic images. Each functional takes the same structure, which r²SCAN+rVV10 in our DFT code relaxed, mostly from a learned potential's proposal. Each element's binding energies are tied to one measured line, so the functionals' agreement on their size shows little, and it's their changes between members that test them. The runs have a frozen core, and on our test molecules r²SCAN's 2p shifts of Al, Si, P and S were on average 6 to 7% larger than all-electron PySCF's, by up to 0.6 eV, and some metals' were off by as large a share or more. A small shift whose initial- and final-state parts nearly cancel can be off by a larger one. A member with unlike atoms of an element gives the sort that its note names. Unless the quantity names an element, that atom can be of another element from one member to the next, as the one that binds comes first. Outside metals each face has its own zero, its vacuum level, so a change of binding energy between faces includes that of their potentials, and spectra wouldn't show it as it stands. Members can differ in their site and coverage, and their own records have the known errors."], "members": [{"member": "bare wurtzite ZnO(10-10)", "note": "1s of C in CHO2, bonded to H and 2 O; counted from free HCOOH's C bonded to H and 2 O; its own record has a doubt. Its energy was slow to settle, probably as electrons drifted into a level that the hole pulls down, so every functional's value may include some or all of that transfer.", "r²SCAN": -2.18, "HSE06": -1.97, "PBEsol": -2.19}, {"member": "fluorinated wurtzite ZnO(10-10), with 11.9 F per nm²", "note": "1s of C in CHO2, bonded to H and 2 O; counted from free HCOOH's C bonded to H and 2 O; its own record has a doubt; its sort is unchecked against measurements. Its energy was slow to settle, probably as electrons drifted into a level that the hole pulls down, so every functional's value may include some or all of that transfer.", "HSE06": -0.31, "PBEsol": -0.69}, {"member": "hydroxylated wurtzite ZnO(10-10), with 3.0 terminal OH, 3.0 bridging OH and 3.0 H₂O per nm²", "note": "1s of C in CHO2, bonded to H and 2 O; counted from free HCOOH's C bonded to H and 2 O; its own record has a doubt. Its energy was slow to settle, probably as electrons drifted into a level that the hole pulls down, so every functional's value may include some or all of that transfer.", "r²SCAN": -2.59, "HSE06": -2.39, "PBEsol": -2.68}]}, {"quantity": "shift from the substrate's own line, of a surface atom that the species has changed, in eV", "methods_and_checks": ["Plane-wave PAW DFT in VASP 6.6.1, as the difference of total energies with and without a core hole, corrected on a surface for the hole's periodic images. Each functional takes the same structure, which r²SCAN+rVV10 in our DFT code relaxed, mostly from a learned potential's proposal. Each element's binding energies are tied to one measured line, so the functionals' agreement on their size shows little, and it's their changes between members that test them. The runs have a frozen core, and on our test molecules r²SCAN's 2p shifts of Al, Si, P and S were on average 6 to 7% larger than all-electron PySCF's, by up to 0.6 eV, and some metals' were off by as large a share or more. A small shift whose initial- and final-state parts nearly cancel can be off by a larger one. A member with unlike atoms of an element gives the sort that its note names. Unless the quantity names an element, that atom can be of another element from one member to the next, as the one that binds comes first. Outside metals each face has its own zero, its vacuum level, so a change of binding energy between faces includes that of their potentials, and spectra wouldn't show it as it stands. Members can differ in their site and coverage, and their own records have the known errors."], "members": [{"member": "bare wurtzite ZnO(10-10)", "note": "2p3/2 of surface Zn bonded to 3 O, and to O of the species; the mean of 1 at 0.02 and 1 at 0.65 in r²SCAN", "r²SCAN": 0.33, "HSE06": 0.34, "PBEsol": 0.35}, {"member": "fluorinated wurtzite ZnO(10-10), with 11.9 F per nm²", "note": "2p3/2 of surface Zn bonded to 3 O and F, and to O of the species; its sort is unchecked against measurements", "PBEsol": 0.43}, {"member": "hydroxylated wurtzite ZnO(10-10), with 3.0 terminal OH, 3.0 bridging OH and 3.0 H₂O per nm²", "note": "2p3/2 of surface Zn bonded to 4 O, and to O of the species", "r²SCAN": 0.48, "HSE06": 0.49, "PBEsol": 0.43}]}]}